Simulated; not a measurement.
{"material": "amorphous Ta₅₉Al₂₅Ba₁₆ oxide", "family": "optical oxide films and glasses", "design": {"base": "Ta", "second": "Al", "second_percent": 25, "third": "Ba", "third_percent": 16, "fourth": null, "fourth_percent": 0}, "nominal_atomic_percent": {"Al": 8.31, "Ba": 5.32, "O": 66.78, "Ta": 19.6}, "method": "One cell of this glass, which learned potentials quenched from the melt and DFT then relaxed. One cell's values scatter about the glass's. Springs kept the hot anions from pairing. So fast a quench leaves more disorder than a real glass has, and the composition may really crystallise or unmix. VASP then calculated the cells in r²SCAN+rVV10 at one k-point, without spin. A cell counts as relaxed if no force is over 0.15 eV/Å. A learned potential proposes how the ions follow a strain or a field, and directions in which it slides are pinned. That can leave one cell's modulus a fifth too high. The moduli are Voigt's averages, an upper bound. Neighbours are counted within 1.32 times the cation's usual distance to its three nearest anions, and their means are over the cations. The mean bond length averages each kind of bond's median. The formation energy is from the elements' crystals and molecules, whose runs had their own cutoff and k-meshes, with no correction. The electrons' responses are plain r²SCAN's. The spectrum is of independent electrons on a finer mesh, with the empty bands raised by HSE06's shift. Tauc's line is fitted where α is 30,000 to 200,000 per cm, and no gap is given where it ends well below the cells' lowest transitions. The index is at 633 nm, from ε∞ in a finite field, with that spectrum's dispersion.", "check_against_measurements": {"summary": "Against measurements on dense films and bulk glasses of oxides and oxynitrides, this method's mean error, and its root-mean-square error in a change, were: density 1% low and 5% (45 cases); Young's modulus 18% low and 21% (29 cases); index 1% high and 3% (34 cases); dielectric constant κ 3% low and 37% (76 cases); Tauc gap 13% low and 23% (31 cases, and 1 with no value). Over amorphous materials of all sorts, they were 1% high and 2% for 50 bond lengths, and 1% high and 13% for 53 coordination numbers. No formation energy or thermal conductivity was compared.", "properties": {"density": {"bar": "met", "least_change_taken_as_resolved": "12%"}, "Young's modulus": {"bar": "missed, with an error in a change of 21% (23% among films), against a bar of 11% and 64% for predicting no change", "least_change_taken_as_resolved": "26%"}, "refractive index": {"bar": "missed, with an error in a change of 4.1% among films, against a bar of 3.5% and 19% for predicting no change", "least_change_taken_as_resolved": "7%"}, "dielectric constant κ": {"bar": "missed, with an error in a change of 37% (45% among films), against a bar of 15% and 90% for predicting no change", "least_change_taken_as_resolved": "57%"}, "Tauc gap": {"bar": "missed, with an error in a change of 23%, against a bar of 9% and 39% for predicting no change", "least_change_taken_as_resolved": "26%"}, "mean bond length": {"bar": "missed, with an error in a change of 2.7% among films, against a bar of 2% and 22% for predicting no change", "least_change_taken_as_resolved": "4%"}, "mean coordination number": {"bar": "missed, with an error in a change of 13% (15% among films), against a bar of 10% and 69% for predicting no change", "least_change_taken_as_resolved": "17%"}}}, "atoms_in_the_cell": {"Al": 8, "Ba": 6, "O": 68, "Ta": 20}, "density_g_per_cm3": 6.581, "youngs_modulus_gpa": 106.511, "mean_coordination": 5.912, "mean_bond_length_angstrom": 2.149, "formation_energy_ev_per_atom": -3.168, "bulk_modulus_gpa": 80.808, "shear_modulus_gpa": 41.596, "failures": [], "structure_from_the_learned_potential": {"cubic_cell_side_angstrom": 11.362, "positions_angstrom": {"Al": [[6.264, 8.182, 3.68], [6.97, 1.854, 7.85], [0.611, 8.653, 7.366], [2.725, 0.535, 9.021], [3.071, 5.882, 8.5], [0.325, 1.85, 7.865], [10.574, 3.475, 10.332], [4.437, 9.279, 1.822]], "Ba": [[7.562, 0.73, 11.129], [5.391, 3.02, 3.246], [6.155, 7.548, 9.665], [1.237, 5.163, 4.741], [10.55, 2.738, 2.127], [10.037, 7.834, 9.982]], "O": [[9.003, 3.833, 4.211], [8.264, 8.952, 8.297], [1.473, 7.511, 3.6], [3.846, 9.757, 5.288], [1.018, 5.578, 1.884], [1.711, 1.938, 6.779], [3.89, 8.822, 9.243], [10.276, 1.397, 6.933], [3.104, 10.845, 10.405], [6.97, 5.084, 2.627], [6.069, 4.671, 11.04], [10.806, 9.921, 7.29], [0.085, 9.273, 2.725], [7.979, 3.079, 6.893], [2.041, 8.55, 6.323], [4.886, 2.297, 0.563], [10.226, 1.755, 10.722], [0.135, 2.653, 4.714], [8.427, 10.233, 2.517], [2.643, 3.104, 4.023], [10.374, 4.348, 6.478], [4.468, 8.078, 3.258], [10.428, 6.501, 3.579], [6.422, 9.789, 4.49], [2.77, 9.753, 2.652], [6.158, 2.546, 9.266], [5.137, 4.331, 5.453], [1.076, 7.464, 0.36], [0.531, 3.733, 0.096], [7.713, 2.851, 1.301], [11.193, 7.084, 7.379], [10.943, 0.253, 1.308], [0.955, 0.799, 9.201], [3.845, 0.88, 4.926], [1.748, 5.217, 7.526], [6.498, 0.81, 4.228], [8.033, 0.59, 8.463], [9.891, 7.953, 1.235], [5.854, 1.0, 6.81], [4.083, 6.998, 7.546], [11.227, 3.324, 8.7], [6.085, 7.11, 5.071], [9.229, 5.667, 8.422], [9.228, 1.188, 4.249], [1.138, 0.371, 3.849], [7.634, 6.787, 0.396], [8.51, 10.5, 5.877], [0.156, 5.592, 9.865], [9.967, 10.541, 9.847], [2.581, 6.637, 10.008], [9.36, 5.118, 1.82], [1.077, 10.029, 0.147], [3.164, 4.432, 11.333], [8.432, 5.965, 5.493], [5.444, 9.736, 7.088], [6.536, 5.722, 7.52], [4.811, 10.972, 1.238], [6.197, 8.829, 1.934], [2.206, 0.964, 1.37], [3.783, 8.448, 0.444], [9.031, 4.22, 10.701], [3.051, 10.958, 7.62], [3.526, 1.863, 9.855], [3.444, 6.593, 5.098], [1.27, 8.854, 8.991], [7.907, 7.529, 3.234], [4.185, 4.582, 8.822], [7.771, 9.42, 11.117]], "Ta": [[1.117, 10.707, 2.238], [7.978, 8.453, 1.286], [4.783, 3.516, 10.235], [9.814, 2.593, 5.482], [2.958, 8.285, 4.388], [0.053, 7.347, 2.221], [2.361, 8.649, 10.597], [8.551, 5.675, 3.502], [9.043, 10.456, 7.712], [2.099, 1.647, 4.933], [11.269, 5.293, 7.979], [7.781, 4.606, 0.705], [8.035, 11.048, 4.121], [3.685, 9.208, 7.423], [11.21, 0.121, 10.744], [3.713, 0.803, 0.344], [1.554, 5.362, 0.033], [5.093, 6.007, 6.09], [5.308, 11.117, 5.545], [8.201, 5.017, 7.036]]}}, "structure_relaxed_by_dft": {"cubic_cell_side_angstrom": 11.319, "positions_angstrom": {"Al": [[6.238, 8.123, 3.662], [6.955, 1.864, 7.811], [0.603, 8.65, 7.333], [2.732, 0.522, 8.994], [3.061, 5.858, 8.47], [0.335, 1.829, 7.835], [10.552, 3.491, 10.29], [4.389, 9.234, 1.851]], "Ba": [[7.538, 0.736, 11.096], [5.389, 3.039, 3.216], [6.235, 7.566, 9.525], [1.213, 5.133, 4.697], [10.477, 2.73, 2.128], [10.004, 7.787, 9.963]], "O": [[8.913, 3.853, 4.241], [8.291, 8.879, 8.212], [1.47, 7.465, 3.564], [3.9, 9.655, 5.303], [1.023, 5.528, 1.904], [1.726, 1.94, 6.767], [3.89, 8.766, 9.235], [10.229, 1.379, 6.919], [3.09, 10.785, 10.383], [6.949, 5.118, 2.604], [6.051, 4.677, 10.996], [10.806, 9.952, 7.189], [0.053, 9.235, 2.775], [7.959, 3.057, 6.843], [2.032, 8.534, 6.296], [4.899, 2.286, 0.561], [10.192, 1.755, 10.666], [0.121, 2.646, 4.722], [8.364, 10.243, 2.413], [2.644, 3.091, 3.983], [10.308, 4.341, 6.464], [4.451, 8.019, 3.265], [10.398, 6.477, 3.592], [6.402, 9.741, 4.446], [2.748, 9.712, 2.693], [6.172, 2.559, 9.23], [5.107, 4.241, 5.475], [1.025, 7.413, 0.365], [0.564, 3.669, 0.107], [7.689, 2.856, 1.332], [11.149, 7.08, 7.378], [10.884, 0.253, 1.314], [0.968, 0.79, 9.172], [3.806, 0.824, 4.895], [1.74, 5.202, 7.495], [6.469, 0.817, 4.201], [7.992, 0.576, 8.414], [9.841, 7.97, 1.235], [5.814, 1.026, 6.789], [4.066, 6.972, 7.513], [11.19, 3.303, 8.657], [6.067, 6.988, 5.0], [9.184, 5.661, 8.401], [9.17, 1.201, 4.211], [1.099, 0.365, 3.865], [7.631, 6.771, 0.354], [8.464, 10.487, 5.838], [0.11, 5.511, 9.866], [9.935, 10.5, 9.77], [2.522, 6.6, 9.963], [9.347, 5.129, 1.813], [1.072, 9.983, 0.186], [3.186, 4.41, 11.295], [8.441, 6.057, 5.489], [5.463, 9.708, 7.098], [6.525, 5.706, 7.459], [4.784, 10.916, 1.27], [6.143, 8.768, 1.911], [2.192, 0.944, 1.392], [3.701, 8.392, 0.498], [8.996, 4.204, 10.663], [3.048, 10.904, 7.594], [3.537, 1.845, 9.825], [3.414, 6.526, 5.076], [1.239, 8.859, 8.962], [7.898, 7.546, 3.21], [4.17, 4.556, 8.762], [7.692, 9.401, 11.027]], "Ta": [[1.085, 10.666, 2.252], [7.924, 8.449, 1.259], [4.781, 3.504, 10.192], [9.74, 2.566, 5.474], [2.935, 8.241, 4.382], [0.046, 7.33, 2.199], [2.347, 8.619, 10.556], [8.539, 5.694, 3.516], [9.037, 10.425, 7.67], [2.079, 1.651, 4.917], [11.222, 5.272, 7.956], [7.748, 4.618, 0.709], [7.994, 10.996, 4.065], [3.697, 9.156, 7.4], [11.17, 0.127, 10.7], [3.706, 0.8, 0.361], [1.556, 5.311, 0.06], [5.055, 5.937, 6.064], [5.304, 11.085, 5.527], [8.205, 5.016, 6.977]]}}, "run_times": ["melt and quench on the learned potential PET-MAD-S 1.6 (with VASP's single points, to correct its pressure), 6 runs (99 to 102 atoms): 6,696 to 7,727 s each on 4 vCPUs (AMD EPYC).", "r²SCAN+rVV10 relaxation in VASP, 6 runs (99 to 102 atoms): 530 to 1,729 s each on 16 vCPUs (AMD EPYC, Intel Xeon).", "r²SCAN response to a field in VASP, 4 runs (99 to 102 atoms): 1,496 to 3,084 s each on 16 vCPUs (AMD EPYC, Intel Xeon).", "r²SCAN+rVV10 force constants in VASP, 4 runs (99 to 102 atoms): 466 to 934 s each on 16 vCPUs (AMD EPYC, Intel Xeon).", "r²SCAN+rVV10 elastic constants in VASP, 6 runs (99 to 102 atoms): 766 to 1,276 s each on 16 vCPUs (AMD EPYC, Intel Xeon).", "HSE06 levels in VASP, 4 runs (99 to 102 atoms): 143 to 382 s each on 16 vCPUs (AMD EPYC).", "r²SCAN optical spectrum in VASP, 4 runs (99 to 102 atoms): 580 to 981 s each on 16 vCPUs (AMD EPYC, Intel Xeon)."]}